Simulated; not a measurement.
{"formula": "KVOF3", "space_group": "Pnma", "property": "altermagnetism and spin splitting", "method": {"name": "r²SCAN+U (U = 1 eV on V)", "program": "dft", "known_error": "Its classing of a given order agreed with a second analysis for all 137 antiferromagnets in our tests, and r²SCAN overstated the largest splitting by 40% in the one metal that we set against photoemission (Yang et al., arXiv:2405.12575)."}, "notes": ["These values belong to the calculated collinear order, which may well not be the real one, and another order would have others.", "The splittings leave out spin–orbit coupling, and are between each band and the same band of the other spin at its k-point. A mean splitting is over a mesh of 251 k-points that is skewed to keep off the planes where symmetry allows no splitting. Bands are paired in order of energy, which understates a splitting where they cross.", "The remaining notes are on the crystal's structure and ground state.", "In our tests on five chlorides and bromides, the gap in r²SCAN with a U was up to 1.5 eV too narrow. We have tested no fluoride, whose gap may be several eV too narrow.", "r²SCAN+U can choose the wrong magnetic order, or give one to a crystal that really has none.", "A U can give moments to a compound with one d electron that really has none, as it does the metal SrVO₃, and VO₂, whose ions really pair."], "caution": "Some of these results are doubtful; see the notes after them.", "structure": {"cell": {"a": 7.185, "b": 7.531, "c": 13.127}, "sites": [["K", "4c", 0.0895, 0.25, 0.1036], ["K", "4c", 0.3259, 0.25, 0.6419], ["V", "8d", 0.135, 0.0038, 0.3953], ["O", "8d", 0.1217, 0.038, 0.2755], ["F", "4c", 0.2, 0.25, 0.4385], ["F", "4c", 0.4304, 0.25, 0.8911], ["F", "8d", 0.1159, 0.0541, 0.9185], ["F", "8d", 0.1229, 0.5372, 0.5615]], "relaxed_in": "r²SCAN+U (U = 1 eV on V)", "starting_structure": "a calculated one from the Materials Project"}, "values": {"is_altermagnet": true, "largest_spin_moment_within_a_sphere_μB": 0.73, "wave_type": "d", "mean_splitting_in_the_top_1_eV_of_filled_states_eV": 0.0, "mean_splitting_in_the_bottom_1_eV_of_empty_states_eV": 0.001, "largest_splitting_in_those_filled_states_eV": 0.0, "is_clearly_below_other_sorts_of_order": false, "best_other_order_less_best_altermagnet_meV_per_magnetic_atom": 0.0}, "ground_state": {"method": "r²SCAN+U", "program": "dft", "energy_above_hull_meV_per_atom": 0, "magnetic_order": "antiferromagnetic"}, "notes_on_the_results": {"notes": ["In the calculated order, spins are parallel out to 3.36 Å, and opposed in all of the V–V pairs at 3.71 Å and in all at 3.82 Å. The real crystal's pattern can be another.", "It is an altermagnet, of d-wave type. No translation or inversion takes one spin's atoms to the other's, but a twofold screw rotation does. So the two spins' bands are split, with a sign that changes across two surfaces through Γ. Of the orders that were searched, the best that isn't an altermagnet lies within 0.5 meV per V of it, which is too close to rank. That compares the best order of each sort on the structure and k-points of the search's rougher runs, and so leaves out what each gains by relaxing. An order that alternates from cell to cell is no altermagnet. For each of the 7 distinct ways to double the cell, the one that is most like this order was also run, with no atom moved from this order's own relaxed structure. The lowest of those, which alternates across the (001) planes, lies within 0.5 meV per V of it, which is too close to rank. The energy that is given for the best other order counts the lowest of the doubled cells too."]}, "run_times": {"this_property": ["r²SCAN+U single point with band energies (48 atoms, 72 k-points, bands at 125 k-points, spin-polarised): 2.3 min on 16 vCPUs (AMD EPYC).", "r²SCAN+U single point, 8 runs (spin-polarised): from 30 s (48 atoms, 32 k-points) to 1.8 min (96 atoms, 16 k-points) on 16 vCPUs (AMD EPYC), summing to 11 min.", "Together these used 3.6 vCPU-hours."]}}